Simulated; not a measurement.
{"formula": "AuSnAs", "space_group": "C2", "property": "surface energy and work function", "of": {"face": "(1 1 0)", "terminations": ["As, with Au at 0.37 Å beneath it as cut", "Sn, with Au at 0.82 Å beneath it as cut"]}, "method": {"name": "r²SCAN+rVV10 on a slab", "program": "dft", "known_error": "In our r²SCAN tests, work functions were 0.2 eV too low on average and up to 0.7 (37 faces of 16 crystals), and five elements' mean surface energies within 21% of measurement; compounds' are untested."}, "notes": ["The surface stress is rough: in our test on one face of a metal, it went from 0.8 to 1.9 N/m with the mesh and the thickness.", "The cut breaks 3.2 Au–As (2.52 Å), 3.2 Au–Sn (2.67 Å) and 3.2 Sn–Sn (2.81 Å) bonds per nm², for the two new faces together.", "The slab's two sides differ, so its energy and stress are their means, and any pair of numbers is in the order of the terminations.", "The slab is bare and stoichiometric. A learned potential (PET-OMat) chose its cut and starting positions, from which r²SCAN+rVV10 relaxed it, with its middle held. A reconstruction may have been missed, and no other thickness was tried.", "The values leave out spin–orbit coupling."], "caution": "Some of these results are doubtful; see the notes after them.", "structure": {"cell": {"a": 7.598, "b": 6.555, "c": 6.638, "beta": 117.62}, "sites": [["Au", "4c", 0.2458, 0, 0.2641], ["Sn", "4c", 0.2072, 0.3724, 0.087], ["As", "4c", 0.1818, 0.142, 0.5786]], "relaxed_in": "r²SCAN+rVV10", "starting_structure": "a calculated one, made by putting other elements into a structure from the Materials Project or the Crystallography Open Database and relaxing it with the learned potential PET-OMat", "slab": {"atoms": 18, "thickness_A": 14.1, "surface_cell": {"a": 5.02, "b": 6.64, "gamma": 110.5}}}, "values": {"mean_surface_energy_J_per_m2": 0.88, "work_function_eV": [4.83, 4.23], "mean_tensile_surface_stress_averaged_over_directions_N_per_m": 0.2, "outer_atoms_move_out_from_slab_middle_A": [{"As": 0.12}, {"Sn": -0.69}]}, "ground_state": {"method": "r²SCAN+rVV10", "program": "dft", "energy_above_hull_meV_per_atom": 24, "magnetic_order": "none"}, "notes_on_the_results": {"notes": ["Relaxing forms new Au–Sn bonds of 2.80 Å in place of severed ones.", "It moves Sn atoms by up to 1.6 Å, so the values are of a face that has rearranged, and may no longer end as it was cut.", "Another cut of this face gives 0.91 J/m², as the mean of its two sides.", "The remaining notes are on the crystal's structure and ground state.", "The crystal lies 24 meV per atom above another structure of this formula, one from our own calculations in space group P2_13.", "The ground state's bands, in r²SCAN+rVV10, touch or overlap only slightly, and that functional can close a real gap."]}, "run_times": {"this_property": ["The learned potential PET-OMat, first guess at the structure, which DFT may not use (6 atoms): 7 s on 4 vCPUs (AMD EPYC).", "The learned potential PET-OMat, screening and relaxations of candidate slabs, 3 runs (at most 128 atoms): from 56 s (1 face) to 6.0 min (14 faces) on 16 vCPUs (AMD EPYC), summing to 8.2 min.", "r²SCAN+rVV10 relaxation in a fixed cell, 4 runs (cell with vacuum): from 41 s (18 atoms, 64 k-points, 6 steps) to 2.4 min (36 atoms, 24 k-points, 9 steps) on 16 vCPUs (AMD EPYC), summing to 6.0 min.", "r²SCAN+rVV10 single point, 8 runs: from 22 s (6 atoms, 1,452 k-points) to 1.9 min (36 atoms, 54 k-points, cell with vacuum) on 16 vCPUs (AMD EPYC), summing to 7.3 min.", "Together these used 5.8 vCPU-hours.", "These runs were for 4 cuts of its faces together."]}}